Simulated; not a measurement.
{"formula": "KLiPu2O4", "space_group": "Cmcm", "property": "band gap", "method": {"name": "HSE06, without phonons or spin–orbit coupling", "program": "dft", "known_error": "We have no test on such magnets, and in our tests on four magnetic dioxides of actinides HSE06 missed the measured gap by 0.3 eV on average."}, "notes": ["HSE06 with spin–orbit coupling isn't set up here for magnets.", "Spin–orbit coupling, which is left out, splits a partly filled f shell, and may change this gap markedly.", "Coordinates of k are in the reciprocal axes of the conventional cell.", "The remaining notes are on the crystal's structure and ground state.", "A partly filled 5f shell has several states in r²SCAN, and a calculation can end in one that is up to 0.1 eV per atom above the lowest, with another gap and another ranking of the magnetic orders.", "r²SCAN puts the filled 5f levels of plutonium too high and the empty ones too low, so the real gap may be much wider than r²SCAN's, as it was by 1.5 to 2 eV in our tests of three dioxides.", "The ground state's two gaps alone don't show whether spin–orbit coupling has inverted the bands.", "r²SCAN can choose the wrong magnetic order, or give one to a crystal that really has none."], "caution": "The crystal's structure or ground state is in some doubt; see the notes after the results.", "structure": {"cell": {"a": 3.561, "b": 11.895, "c": 11.747}, "sites": [["K", "4c", 0, 0.1007, 0.25], ["Li", "4c", 0, 0.8231, 0.25], ["Pu", "8f", 0, 0.3706, 0.056], ["O", "4a", 0, 0, 0], ["O", "4c", 0, 0.4067, 0.25], ["O", "8f", 0, 0.2476, 0.604]], "relaxed_in": "r²SCAN", "starting_structure": "a calculated one from the Alexandria database"}, "values": {"band_gap_eV": 2.27, "gap_type": "direct", "valence_top_at": "zone-boundary point k = (0, 1, 0)", "conduction_bottom_at": "zone-boundary point k = (0, 1, 0)", "least_direct_gap_eV": 2.27, "band_gap_with_spin_orbit_eV": null}, "ground_state": {"method": "r²SCAN", "program": "dft", "energy_above_hull_meV_per_atom": 13, "band_gap_eV": 0.78, "band_gap_with_spin_orbit_eV": 0.51, "magnetic_order": "antiferromagnetic"}, "notes_on_the_results": {"notes": ["The valence bands are as high at the zone-boundary point k = (0, 1, 0.5), to within 0.01 eV.", "The remaining notes are on the crystal's structure and ground state.", "The ground state's moments on plutonium are the spins alone, without the orbital moments that spin–orbit coupling brings. The real moments on plutonium, and their order, may be quite different, or they may vanish."]}, "run_times": {"this_property": ["HSE06 single point with band energies, 2 runs (16 atoms, 48 k-points, bands at 3 k-points, spin-polarised): 8.2 to 8.8 min each on 16 vCPUs (Intel Xeon).", "PBEsol+U single point, 2 runs (16 atoms, 12 k-points, spin-polarised): 24 to 28 s each on 4 vCPUs (Intel Xeon).", "PBEsol+U search for the lowest filling of the orbitals (16 atoms, 12 k-points, spin-polarised, light settings): 5.7 min on 4 vCPUs (Intel Xeon).", "Together these used 5.0 vCPU-hours."]}}